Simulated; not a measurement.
{"material": "amorphous Al₈₇Si₁₃ oxide", "family": "amorphous high-κ oxides", "design": {"base": "Al", "second": "Si", "second_percent": 13, "third": null, "third_percent": 0, "fourth": null, "fourth_percent": 0, "nitrogen": 0}, "nominal_atomic_percent": {"Al": 33.92, "O": 61.01, "Si": 5.07}, "method": "One cell of this glass, which learned potentials quenched from the melt and DFT then relaxed. One cell's values scatter about the glass's. Springs kept the hot anions from pairing. So fast a quench leaves more disorder than a real glass has, and the composition may really crystallise or unmix. VASP then calculated the cells in r²SCAN+rVV10 at one k-point, without spin. A cell counts as relaxed if no force is over 0.15 eV/Å. A learned potential proposes how the ions follow a strain or a field, and directions in which it slides are pinned. That can leave one cell's modulus a fifth too high. The moduli are Voigt's averages, an upper bound. Neighbours are counted within 1.32 times the cation's usual distance to its three nearest anions, and their means are over the cations. The mean bond length averages each kind of bond's median. The formation energy is from the elements' crystals and molecules, whose runs had their own cutoff and k-meshes, with no correction. The electrons' responses are plain r²SCAN's. The spectrum is of independent electrons on a finer mesh, with the empty bands raised by HSE06's shift. Tauc's line is fitted where α is 30,000 to 200,000 per cm, and no gap is given where it ends well below the cells' lowest transitions. The index is at 633 nm, from ε∞ in a finite field, with that spectrum's dispersion.", "check_against_measurements": {"summary": "Against measurements on dense films and bulk glasses of oxides and oxynitrides, this method's mean error, and its root-mean-square error in a change, were: density 1% low and 5% (45 cases); Young's modulus 18% low and 21% (29 cases); index 1% high and 3% (34 cases); dielectric constant κ 3% low and 37% (76 cases); Tauc gap 13% low and 23% (31 cases, and 1 with no value). Over amorphous materials of all sorts, they were 1% high and 2% for 50 bond lengths, and 1% high and 13% for 53 coordination numbers. No formation energy or thermal conductivity was compared.", "properties": {"density": {"bar": "met", "least_change_taken_as_resolved": "12%"}, "Young's modulus": {"bar": "missed, with an error in a change of 21% (23% among films), against a bar of 11% and 64% for predicting no change", "least_change_taken_as_resolved": "26%"}, "refractive index": {"bar": "missed, with an error in a change of 4.1% among films, against a bar of 3.5% and 19% for predicting no change", "least_change_taken_as_resolved": "7%"}, "dielectric constant κ": {"bar": "missed, with an error in a change of 37% (45% among films), against a bar of 15% and 90% for predicting no change", "least_change_taken_as_resolved": "57%"}, "Tauc gap": {"bar": "missed, with an error in a change of 23%, against a bar of 9% and 39% for predicting no change", "least_change_taken_as_resolved": "26%"}, "mean bond length": {"bar": "missed, with an error in a change of 2.7% among films, against a bar of 2% and 22% for predicting no change", "least_change_taken_as_resolved": "4%"}, "mean coordination number": {"bar": "missed, with an error in a change of 13% (15% among films), against a bar of 10% and 69% for predicting no change", "least_change_taken_as_resolved": "17%"}}}, "atoms_in_the_cell": {"Al": 34, "O": 61, "Si": 5}, "density_g_per_cm3": 2.997, "youngs_modulus_gpa": 127.157, "mean_coordination": 4.564, "mean_bond_length_angstrom": 1.795, "formation_energy_ev_per_atom": -3.158, "static_dielectric_constant": 7.522, "refractive_index": 1.64, "tauc_gap_ev": 5.72, "bulk_modulus_gpa": 96.911, "shear_modulus_gpa": 49.62, "electronic_dielectric_constant": 2.653, "hse06_gap_between_levels_at_gamma_ev": 4.896, "failures": [], "structure_from_the_learned_potential": {"cubic_cell_side_angstrom": 10.418, "positions_angstrom": {"Al": [[7.293, 1.282, 0.051], [10.308, 7.843, 2.32], [7.633, 2.774, 2.415], [1.385, 2.725, 3.379], [1.327, 3.645, 6.216], [4.109, 1.876, 0.026], [9.869, 7.225, 4.971], [4.354, 7.286, 8.488], [1.797, 1.188, 0.906], [8.688, 4.193, 5.37], [2.991, 7.542, 1.234], [8.179, 10.197, 8.103], [3.189, 10.403, 7.66], [7.171, 7.693, 8.623], [9.684, 0.432, 2.449], [9.418, 5.504, 8.376], [2.164, 8.502, 4.233], [5.319, 9.473, 9.817], [8.018, 5.91, 0.796], [8.403, 1.419, 5.201], [5.46, 6.864, 0.946], [4.759, 3.017, 2.973], [4.183, 9.832, 2.239], [1.298, 3.392, 9.172], [3.028, 1.136, 4.813], [7.205, 8.045, 3.253], [0.475, 0.595, 8.635], [0.383, 8.912, 10.298], [6.145, 3.71, 5.648], [8.82, 2.674, 7.839], [0.344, 0.018, 5.653], [3.944, 2.563, 7.699], [9.919, 8.173, 7.521], [1.822, 6.466, 8.903]], "O": [[4.101, 6.34, 1.837], [5.6, 0.735, 0.031], [7.676, 2.813, 6.259], [9.665, 6.283, 1.684], [2.04, 5.073, 5.507], [9.278, 0.782, 6.733], [6.268, 9.521, 2.82], [4.651, 5.831, 5.464], [8.436, 4.152, 8.655], [4.891, 3.25, 9.307], [6.973, 2.927, 0.596], [1.853, 10.198, 4.661], [3.156, 6.956, 9.883], [8.911, 8.035, 3.608], [3.102, 6.286, 7.597], [1.341, 2.234, 5.113], [0.772, 1.417, 2.292], [6.905, 0.512, 5.076], [3.173, 2.519, 3.548], [1.226, 7.786, 1.001], [9.997, 3.737, 6.51], [9.711, 9.726, 8.938], [5.919, 3.852, 3.915], [4.58, 3.333, 1.259], [2.268, 3.301, 7.692], [0.704, 7.807, 8.803], [2.185, 2.699, 0.095], [4.39, 0.223, 3.917], [1.298, 0.033, 10.128], [3.737, 1.096, 6.411], [6.512, 7.565, 4.749], [8.574, 2.855, 4.007], [2.898, 7.701, 5.545], [8.175, 8.535, 7.369], [7.165, 5.216, 5.842], [4.532, 8.775, 0.853], [4.816, 3.466, 6.594], [6.287, 5.304, 0.327], [5.698, 7.449, 9.671], [3.555, 1.211, 8.866], [4.162, 9.099, 8.376], [8.389, 1.26, 1.574], [9.722, 6.479, 6.868], [8.372, 4.396, 1.965], [3.428, 0.787, 1.356], [10.413, 8.697, 5.921], [8.43, 6.642, 9.513], [2.968, 8.678, 2.712], [0.709, 5.091, 9.065], [7.047, 7.143, 1.735], [7.015, 9.435, 9.274], [1.436, 0.05, 7.292], [9.867, 9.372, 1.467], [0.612, 4.127, 2.75], [9.597, 0.421, 4.227], [9.398, 5.485, 4.29], [0.001, 2.255, 8.798], [7.884, 1.4, 8.802], [6.099, 1.71, 2.814], [5.905, 7.036, 7.362], [0.836, 7.435, 3.777]], "Si": [[5.706, 3.829, 0.157], [3.136, 6.166, 5.926], [6.018, 0.388, 3.785], [6.092, 6.49, 5.816], [9.708, 5.001, 2.73]]}}, "structure_relaxed_by_dft": {"cubic_cell_side_angstrom": 10.406, "positions_angstrom": {"Al": [[7.286, 1.273, 0.056], [10.297, 7.835, 2.321], [7.624, 2.771, 2.414], [1.39, 2.731, 3.367], [1.324, 3.634, 6.212], [4.099, 1.874, 0.028], [9.863, 7.221, 4.968], [4.347, 7.277, 8.477], [1.792, 1.182, 0.901], [8.688, 4.195, 5.371], [2.982, 7.519, 1.24], [8.16, 10.186, 8.08], [3.188, 10.391, 7.647], [7.159, 7.687, 8.605], [9.674, 0.432, 2.452], [9.405, 5.502, 8.375], [2.17, 8.489, 4.226], [5.311, 9.464, 9.805], [8.006, 5.912, 0.792], [8.398, 1.421, 5.2], [5.449, 6.863, 0.945], [4.755, 3.024, 2.971], [4.188, 9.817, 2.233], [1.295, 3.387, 9.17], [3.013, 1.133, 4.803], [7.197, 8.045, 3.244], [0.462, 0.593, 8.616], [0.376, 8.896, 10.285], [6.147, 3.708, 5.645], [8.806, 2.68, 7.834], [0.346, 0.016, 5.646], [3.937, 2.555, 7.693], [9.901, 8.165, 7.519], [1.822, 6.453, 8.899]], "O": [[4.094, 6.313, 1.833], [5.591, 0.735, 0.035], [7.672, 2.815, 6.258], [9.649, 6.282, 1.679], [2.032, 5.06, 5.498], [9.277, 0.789, 6.729], [6.251, 9.515, 2.814], [4.647, 5.807, 5.458], [8.409, 4.158, 8.649], [4.874, 3.251, 9.29], [6.969, 2.921, 0.594], [1.847, 10.181, 4.646], [3.156, 6.954, 9.873], [8.901, 8.023, 3.607], [3.096, 6.271, 7.59], [1.339, 2.231, 5.102], [0.771, 1.417, 2.289], [6.899, 0.512, 5.078], [3.174, 2.517, 3.545], [1.222, 7.773, 1.002], [9.988, 3.729, 6.515], [9.694, 9.701, 8.91], [5.922, 3.857, 3.911], [4.583, 3.323, 1.257], [2.262, 3.297, 7.687], [0.704, 7.792, 8.795], [2.189, 2.691, 0.097], [4.377, 0.22, 3.918], [1.283, 0.031, 10.112], [3.728, 1.102, 6.399], [6.483, 7.565, 4.73], [8.569, 2.857, 4.005], [2.909, 7.692, 5.54], [8.155, 8.524, 7.343], [7.166, 5.219, 5.829], [4.541, 8.751, 0.855], [4.833, 3.455, 6.606], [6.285, 5.303, 0.324], [5.694, 7.443, 9.655], [3.552, 1.204, 8.856], [4.161, 9.089, 8.362], [8.375, 1.254, 1.579], [9.71, 6.468, 6.864], [8.356, 4.395, 1.964], [3.42, 0.774, 1.352], [10.406, 8.687, 5.92], [8.424, 6.651, 9.501], [2.975, 8.66, 2.708], [0.703, 5.083, 9.064], [7.04, 7.146, 1.729], [7.003, 9.428, 9.256], [1.433, 0.059, 7.277], [9.854, 9.362, 1.467], [0.623, 4.132, 2.732], [9.587, 0.421, 4.226], [9.4, 5.478, 4.29], [10.401, 2.254, 8.797], [7.875, 1.398, 8.792], [6.091, 1.713, 2.819], [5.895, 7.03, 7.348], [0.841, 7.426, 3.772]], "Si": [[5.704, 3.828, 0.148], [3.131, 6.15, 5.919], [6.005, 0.39, 3.791], [6.083, 6.485, 5.801], [9.697, 4.997, 2.724]]}}, "run_times": ["melt and quench on the learned potential PET-MAD-S 1.6, 6 runs (100 atoms): 3,841 to 6,827 s each on 4 vCPUs (AMD EPYC, Intel Xeon).", "r²SCAN+rVV10 relaxation in VASP, 6 runs (100 atoms): 199 to 306 s each on 16 vCPUs (AMD EPYC, Intel Xeon).", "r²SCAN response to a field in VASP, 4 runs (100 atoms): 423 to 1,139 s each on 16 vCPUs (AMD EPYC, Intel Xeon).", "r²SCAN+rVV10 force constants in VASP, 4 runs (100 atoms): 353 to 454 s each on 16 vCPUs (AMD EPYC, Intel Xeon).", "r²SCAN+rVV10 elastic constants in VASP, 6 runs (100 atoms): 523 to 879 s each on 16 vCPUs (AMD EPYC, Intel Xeon).", "HSE06 levels in VASP, 4 runs (100 atoms): 69 to 143 s each on 16 vCPUs (AMD EPYC, Intel Xeon).", "r²SCAN optical spectrum in VASP, 4 runs (100 atoms): 275 to 528 s each on 16 vCPUs (AMD EPYC, Intel Xeon)."]}